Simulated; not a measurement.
{"formula": "LiZnPdF6", "space_group": "P4_2nm", "property": "effective masses", "method": {"name": "r²SCAN without spin–orbit coupling or phonons, as the bare bands' conductivity masses, averaged over each edge's carriers at 300 K", "program": "The DFT code and BoltzTraP2 26.3.1", "known_error": "We have no test on magnets or on bands as narrow as its holes', whose masses depend strongly on the functional, and whose real carriers often hop as small polarons."}, "notes": ["A carrier's mass is the harmonic mean over directions.", "The distance to the next band is the least at one k-point, among the states within 0.1 eV of the edge.", "A density-of-states mass is that of one band with both spins which would hold as many carriers.", "The moments are held in their order, which a real crystal may have lost at 300 K. Another order, even of nearly the same energy, can halve or double a heavy mass.", "Values are capped at 50 mₑ. A heavier mass is only rough, and the interpolation's noise can make it far too light.", "The remaining notes are on the crystal's structure and ground state.", "r²SCAN can choose the wrong magnetic order, or give one to a crystal that really has none."], "caution": "Some of these results are doubtful; see the notes after them.", "values": {"electron_mass_mₑ": 2.5, "electron_masses_by_direction_mₑ": {"in the ab plane": 1.7, "along c": 17}, "electron_density_of_states_mass_mₑ": 1.9, "effective_density_of_conduction_states_at_300_K_per_cm3": 6.5e+19, "conduction_bottom_at": "A", "distance_to_the_next_conduction_band_of_its_spin_eV": 0.0, "distance_to_the_conduction_bottom_of_the_other_spin_eV": 0.57, "hole_mass_mₑ": 46, "hole_masses_by_direction_mₑ": {"in the ab plane": 40, "along c": "over 50"}, "hole_density_of_states_mass_mₑ": 26, "effective_density_of_valence_states_at_300_K_per_cm3": 3.3e+21, "valence_top_at": "X", "distance_to_the_next_valence_band_of_its_spin_eV": 0.0, "distance_to_the_valence_top_of_the_other_spin_eV": 1.05}, "structure": {"cell": {"a": 4.61, "c": 9.623}, "sites": [["Li", "2a", 0, 0, 0], ["Zn", "2a", 0, 0, 0.3433], ["Pd", "2a", 0, 0, 0.6722], ["F", "4c", 0.201, 0.201, 0.5039], ["F", "4c", 0.1998, 0.1998, 0.8406], ["F", "4c", 0.2027, 0.2027, 0.1735]], "relaxed_in": "r²SCAN", "starting_structure": "a calculated one from the Alexandria database"}, "ground_state": {"method": "r²SCAN", "program": "dft", "energy_above_hull_meV_per_atom": 26, "magnetic_order": "ferromagnetic", "kind_of_order_is_decided_in_this_method": false}, "notes_on_the_results": {"notes": ["Holes, whose edge lies at X: 39.6 mₑ in the ab plane and 66 along c, with a harmonic mean of 45.6. Their density-of-states mass, that of one band with both spins which would hold as many carriers as all their valleys do, is 26.1 mₑ. Two bands of one spin meet at the edge, to within 5 meV. The other spin's edge lies about 1.05 eV lower.", "The gap of these bands, 0.61 eV, is well under HSE06's, 2.31, so their edges may be other states than the real ones, or have other shapes.", "The remaining notes are on the crystal's structure and ground state.", "The magnetic order is undecided, since the lowest states are too close to rank with confidence.", "Without a U, the gap in r²SCAN of a compound with moments on an open d shell can be several times too narrow."]}, "run_times": {"this_property": ["r²SCAN single point with band energies, 6 runs (18 atoms, 196 k-points, spin-polarised): from 18 s (bands at 11 k-points) to 1.9 min (bands at 138 k-points) on 16 vCPUs (Intel Xeon), summing to 7.7 min.", "r²SCAN single point with band energies (18 atoms, 196 k-points, bands at 1 k-point, spin-polarised): 47 s on 4 vCPUs (Intel Xeon).", "BoltzTraP2, band interpolation and Boltzmann transport (18 atoms, 4 bands, 329 irreducible k-points): 13 s on 4 vCPUs (AMD EPYC).", "Together these used 2.1 vCPU-hours."]}}